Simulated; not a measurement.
{"formula": "CaSn2O5", "space_group": "Cmcm", "property": "infrared spectrum", "method": {"name": "r²SCAN, from the harmonic vibrations at Γ and the Born charges", "program": "dft", "known_error": "In our tests of r²SCAN on 200 measured infrared and Raman lines of 41 crystals, half of the frequencies were within 1.6% and nine in ten within 7%, soft ones worst, but no intensity was compared with a measurement."}, "notes": ["By symmetry, the optical modes are 8Ag + 5B1g + 3B2g + 8B3g, seen in Raman spectra alone; 7B1u + 7B2u + 4B3u, seen in infrared spectra alone; and 3Au, seen in neither.", "Only a few kinds of bond are examined in naming a mode's motion, so it may also stretch others.", "The lines are at their harmonic, transverse frequencies. Stability away from Γ wasn't calculated. Intensities are areas, averaged over directions and for a mole of the formula as it's written. A relative one has the largest as 100, and is null where symmetry forbids the line. Brackets give the direction of the field that is absorbed. Only the main shares of the kinetic energy are given.", "The values leave out spin–orbit coupling.", "The remaining notes are on the crystal's structure and ground state.", "The gap of an oxide of Zn, Cd, In or tetravalent Sn in r²SCAN is often half the real one."], "caution": "Some of these results are doubtful; see the notes after them.", "structure": {"cell": {"a": 3.946, "b": 10.77, "c": 10.73}, "sites": [["Ca", "4c", 0, 0.1931, 0.25], ["Sn", "8f", 0, 0.1321, 0.5629], ["O", "4c", 0, 0.8034, 0.25], ["O", "8f", 0, 0.0475, 0.1088], ["O", "8f", 0, 0.3068, 0.0524]], "relaxed_in": "r²SCAN", "starting_structure": "a calculated one from the Alexandria database"}, "values": {"infrared_active_lines": 18, "strongest_line_cm-1": 478, "its_intensity_km_per_mol": 891, "total_intensity_km_per_mol": 5559, "highest_polar_longitudinal_frequency_cm-1": 748, "lines": [{"frequency_cm-1": 77, "symmetry": "Au", "relative_intensity": null, "raman_active": false, "kinetic_energy": "Sn 77%, O 23%"}, {"frequency_cm-1": 84, "symmetry": "B2g", "relative_intensity": null, "raman_active": true, "kinetic_energy": "O 97%"}, {"frequency_cm-1": 87, "symmetry": "B1g", "relative_intensity": null, "raman_active": true, "kinetic_energy": "O 63%, Sn 20%, Ca 17%"}, {"frequency_cm-1": 103, "symmetry": "B1u (∥ c)", "relative_intensity": 0, "raman_active": false, "kinetic_energy": "Sn 81%, O 18%"}, {"frequency_cm-1": 130, "symmetry": "B1g", "relative_intensity": null, "raman_active": true, "kinetic_energy": "O 48%, Sn 29%, Ca 23%"}, {"frequency_cm-1": 145, "symmetry": "B3g", "relative_intensity": null, "raman_active": true, "kinetic_energy": "Sn 90%"}, {"frequency_cm-1": 155, "symmetry": "B2g", "relative_intensity": null, "raman_active": true, "kinetic_energy": "Sn 94%"}, {"frequency_cm-1": 159, "symmetry": "B2u (∥ b)", "relative_intensity": 0, "raman_active": false, "kinetic_energy": "Sn 81%, O 19%"}, {"frequency_cm-1": 161, "symmetry": "B3u (∥ a)", "relative_intensity": 2, "raman_active": false, "kinetic_energy": "Ca 71%, O 20%"}, {"frequency_cm-1": 175, "symmetry": "Ag", "relative_intensity": null, "raman_active": true, "kinetic_energy": "Sn 44%, Ca 38%, O 18%"}, {"frequency_cm-1": 180, "symmetry": "B1g", "relative_intensity": null, "raman_active": true, "kinetic_energy": "Sn 48%, Ca 44%"}, {"frequency_cm-1": 191, "symmetry": "Ag", "relative_intensity": null, "raman_active": true, "kinetic_energy": "Sn 89%"}, {"frequency_cm-1": 220, "symmetry": "Au", "relative_intensity": null, "raman_active": false, "kinetic_energy": "O 84%, Sn 16%"}, {"frequency_cm-1": 228, "symmetry": "B3u (∥ a)", "relative_intensity": 29, "raman_active": false, "kinetic_energy": "O 83%, Sn 15%"}, {"frequency_cm-1": 243, "symmetry": "B3g", "relative_intensity": null, "raman_active": true, "kinetic_energy": "O 43%, Ca 38%, Sn 19%"}, {"frequency_cm-1": 258, "symmetry": "B3g", "relative_intensity": null, "raman_active": true, "kinetic_energy": "Sn 68%, Ca 24%"}, {"frequency_cm-1": 269, "symmetry": "B1u (∥ c)", "relative_intensity": 87, "raman_active": false, "kinetic_energy": "O 89%", "motion": "stretches Sn–O"}, {"frequency_cm-1": 277, "symmetry": "B2u (∥ b)", "relative_intensity": 0, "raman_active": false, "kinetic_energy": "Ca 73%, Sn 20%"}, {"frequency_cm-1": 303, "symmetry": "Ag", "relative_intensity": null, "raman_active": true, "kinetic_energy": "O 63%, Ca 21%, Sn 16%"}, {"frequency_cm-1": 306, "symmetry": "B1u (∥ c)", "relative_intensity": 1, "raman_active": false, "kinetic_energy": "Ca 82%, Sn 17%"}, {"frequency_cm-1": 344, "symmetry": "B2u (∥ b)", "relative_intensity": 55, "raman_active": false, "kinetic_energy": "O 94%", "motion": "stretches Sn–O"}, {"frequency_cm-1": 346, "symmetry": "Ag", "relative_intensity": null, "raman_active": true, "kinetic_energy": "O 37%, Sn 36%, Ca 27%"}, {"frequency_cm-1": 354, "symmetry": "B2u (∥ b)", "relative_intensity": 14, "raman_active": false, "kinetic_energy": "O 96%"}, {"frequency_cm-1": 355, "symmetry": "B1u (∥ c)", "relative_intensity": 14, "raman_active": false, "kinetic_energy": "O 85%", "motion": "stretches Sn–O"}, {"frequency_cm-1": 358, "symmetry": "B3g", "relative_intensity": null, "raman_active": true, "kinetic_energy": "O 62%, Ca 30%"}, {"frequency_cm-1": 369, "symmetry": "Ag", "relative_intensity": null, "raman_active": true, "kinetic_energy": "O 88%"}, {"frequency_cm-1": 399, "symmetry": "B2u (∥ b)", "relative_intensity": 71, "raman_active": false, "kinetic_energy": "O 81%"}, {"frequency_cm-1": 416, "symmetry": "B3u (∥ a)", "relative_intensity": 73, "raman_active": false, "kinetic_energy": "O 82%, Ca 16%"}, {"frequency_cm-1": 421, "symmetry": "B1g", "relative_intensity": null, "raman_active": true, "kinetic_energy": "O 84%, Ca 16%"}, {"frequency_cm-1": 438, "symmetry": "B3g", "relative_intensity": null, "raman_active": true, "kinetic_energy": "O 93%", "motion": "stretches Sn–O"}, {"frequency_cm-1": 444, "symmetry": "Ag", "relative_intensity": null, "raman_active": true, "kinetic_energy": "O 94%", "motion": "stretches Sn–O"}, {"frequency_cm-1": 478, "symmetry": "B1u (∥ c)", "relative_intensity": 100, "raman_active": false, "kinetic_energy": "O 92%", "motion": "stretches Sn–O"}, {"frequency_cm-1": 524, "symmetry": "B1u (∥ c)", "relative_intensity": 0, "raman_active": false, "kinetic_energy": "O 98%", "motion": "stretches Sn–O"}, {"frequency_cm-1": 526, "symmetry": "B3g", "relative_intensity": null, "raman_active": true, "kinetic_energy": "O 97%", "motion": "stretches Sn–O"}, {"frequency_cm-1": 533, "symmetry": "Au", "relative_intensity": null, "raman_active": false, "kinetic_energy": "O 92%", "motion": "stretches Sn–O"}, {"frequency_cm-1": 536, "symmetry": "B3u (∥ a)", "relative_intensity": 96, "raman_active": false, "kinetic_energy": "O 93%", "motion": "stretches Sn–O"}, {"frequency_cm-1": 546, "symmetry": "Ag", "relative_intensity": null, "raman_active": true, "kinetic_energy": "O 98%", "motion": "stretches Sn–O"}, {"frequency_cm-1": 569, "symmetry": "B3g", "relative_intensity": null, "raman_active": true, "kinetic_energy": "O 92%", "motion": "stretches Sn–O"}, {"frequency_cm-1": 594, "symmetry": "B2u (∥ b)", "relative_intensity": 3, "raman_active": false, "kinetic_energy": "O 88%", "motion": "stretches Sn–O"}, {"frequency_cm-1": 650, "symmetry": "B1u (∥ c)", "relative_intensity": 12, "raman_active": false, "kinetic_energy": "O 94%", "motion": "stretches Sn–O"}, {"frequency_cm-1": 670, "symmetry": "B2u (∥ b)", "relative_intensity": 65, "raman_active": false, "kinetic_energy": "O 93%", "motion": "stretches Sn–O"}, {"frequency_cm-1": 676, "symmetry": "B1g", "relative_intensity": null, "raman_active": true, "kinetic_energy": "O 97%", "motion": "stretches Sn–O"}, {"frequency_cm-1": 677, "symmetry": "B2g", "relative_intensity": null, "raman_active": true, "kinetic_energy": "O 98%", "motion": "stretches Sn–O"}, {"frequency_cm-1": 735, "symmetry": "Ag", "relative_intensity": null, "raman_active": true, "kinetic_energy": "O 96%", "motion": "stretches Sn–O"}, {"frequency_cm-1": 736, "symmetry": "B3g", "relative_intensity": null, "raman_active": true, "kinetic_energy": "O 94%", "motion": "stretches Sn–O"}]}, "ground_state": {"method": "r²SCAN", "program": "dft", "energy_above_hull_meV_per_atom": 98, "magnetic_order": "none"}, "notes_on_the_results": {"notes": ["The second strongest line, at 536 cm⁻¹, is 96% as strong as the strongest, so a small error could make them change places.", "The Born charges, as means over directions and each element's atoms, are 2.31 for Ca, 4.07 for Sn and −2.09 for O. A line's dipole needn't follow from the mean Born charges, since their principal values run from −3.20 to −1.18 for O.", "The remaining notes are on the crystal's structure and ground state.", "Another structure of this formula, one built by analogy in space group P-1, lies 29 meV per atom below the crystal."]}, "run_times": {"this_property": ["r²SCAN DFPT Γ-point phonons, permittivity and Born charges with their ground state (16 atoms, 80 k-points, further k-points of its own for the field's response): 50 s on 16 vCPUs (Intel Xeon)."]}}